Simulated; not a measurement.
{"formula": "AgPb(CO3)2", "space_group": "C2/c", "property": "altermagnetism and spin splitting", "method": {"name": "r²SCAN", "program": "dft", "known_error": "Its classing of a given order agreed with a second analysis for all 137 antiferromagnets in our tests, so it is as sure as the calculated order and structure."}, "notes": ["The values leave out spin–orbit coupling.", "The remaining notes are on the crystal's structure and ground state.", "r²SCAN can choose the wrong magnetic order, or give one to a crystal that really has none."], "caution": "The crystal's structure or ground state is in some doubt; see the notes after the results.", "structure": {"cell": {"a": 8.628, "b": 9.492, "c": 6.374, "beta": 100.21}, "sites": [["Ag", "4e", 0, 0.0986, 0.25], ["Pb", "4e", 0, 0.6448, 0.25], ["C", "8f", 0.2292, 0.3663, 0.2324], ["O", "8f", 0.1261, 0.4425, 0.1165], ["O", "8f", 0.1392, 0.0839, 0.6705], ["O", "8f", 0.2077, 0.2324, 0.2512]], "relaxed_in": "r²SCAN", "starting_structure": "a calculated one from the Alexandria database"}, "values": {"is_altermagnet": false, "largest_spin_moment_within_a_sphere_μB": 0.36}, "ground_state": {"method": "r²SCAN", "program": "dft", "energy_above_hull_meV_per_atom": 26, "magnetic_order": "antiferromagnetic"}, "notes_on_the_results": {"notes": ["In the calculated order, spins are parallel out to 3.70 Å, and opposed in all of the Ag–Ag pairs at 5.67 Å and in none at 6.37 Å. The real crystal's pattern can be another.", "It isn't an altermagnet, since a translation takes one spin's atoms to the other's, which makes the two spins' bands the same at every k-point. None of the orders that were searched is one.", "The remaining notes are on the crystal's structure and ground state.", "The ground state's band edges weren't searched for again with spin–orbit coupling, so its gap with that may be too wide.", "Without a U, the gap in r²SCAN of a compound with moments on an open d shell can be several times too narrow."]}}